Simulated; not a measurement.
{"formula": "C22H16N2O8", "space_group": "P-1", "property": "relaxed structure and formation energy", "method": {"name": "r²SCAN+rVV10", "program": "dft", "known_error": "On molecular and organic crystals with hydrogen in our tests, none with a Hubbard U, it put 14 formation energies 0.1 eV per atom below their measured enthalpies, and made volumes 5% too small, on average. Its competing phases and elements may have used any of our builds. Put on one zero, their energies agreed within 0.13 meV per atom in nine of ten, but about one magnetic run in fifty ended in another state."}, "notes": ["The hull is built from a list of measured and predicted phases of these elements, in the same method. Most of those were relaxed by a learned potential and then loosely by DFT, which in a few left the potential's cell as it was.", "The formation energy leaves out zero-point energy, which matters with so much hydrogen, and in our tests those of compounds rich in N–H bonds lay 0.06 to 0.19 eV per atom below their measured enthalpies.", "The cohesive energy is relative to free atoms, and not to free molecules.", "An organic compound can lie far above the hull and still keep, since its bonds change only over high barriers.", "The groups are judged by their atoms' distances, and leave out bonds to metals.", "A label such as C1 counts that element's sites, in the structure's order.", "The formation energy is relative to graphite, H₂ molecules, O₂ molecules and N₂ molecules.", "Our list of phases has no other structure of this formula, so none was compared.", "In a crystal of molecules, the gap in r²SCAN+rVV10 was typically 35 to 45% narrower than by G₀W₀ in our tests."], "structure": {"cell": {"a": 3.702, "b": 11.035, "c": 11.984, "alpha": 113.19, "beta": 97.03, "gamma": 88.91}, "sites": [["C", "2i", 0.011, 0.0271, 0.0614], ["C", "2i", 0.0812, 0.5673, 0.426], ["C", "2i", 0.0984, 0.9682, 0.7392], ["C", "2i", 0.1128, 0.5553, 0.6284], ["C", "2i", 0.116, 0.0385, 0.8663], ["C", "2i", 0.1858, 0.6169, 0.5517], ["C", "2i", 0.2047, 0.6513, 0.3629], ["C", "2i", 0.2306, 0.0257, 0.6688], ["C", "2i", 0.2596, 0.1685, 0.9167], ["C", "2i", 0.266, 0.6327, 0.7611], ["C", "2i", 0.384, 0.2214, 0.8415], ["H", "2i", 0.0134, 0.1318, 0.3032], ["H", "2i", 0.0153, 0.5109, 0.809], ["H", "2i", 0.1303, 0.1251, 0.1131], ["H", "2i", 0.2363, 0.9734, 0.5713], ["H", "2i", 0.2824, 0.2278, 0.014], ["H", "2i", 0.3426, 0.7087, 0.5922], ["H", "2i", 0.4818, 0.1897, 0.6641], ["H", "2i", 0.4976, 0.6802, 0.1266], ["O", "2i", 0.1777, 0.606, 0.2473], ["O", "2i", 0.181, 0.5982, 0.8469], ["O", "2i", 0.3425, 0.7639, 0.4289], ["O", "2i", 0.4678, 0.7289, 0.7856], ["N", "2i", 0.3695, 0.1496, 0.7207]], "relaxed_in": "r²SCAN+rVV10", "before_relaxation": {"source": "a measured one from the Crystallography Open Database", "space_group": "P-1", "cell": {"a": 3.85, "b": 11.162, "c": 12.126, "alpha": 113.46, "beta": 95.26, "gamma": 92.35}, "sites": [["C", "2i", 0.0084, 0.0267, 0.0594], ["C", "2i", 0.0849, 0.5676, 0.4268], ["C", "2i", 0.0998, 0.9677, 0.7425], ["C", "2i", 0.1206, 0.5538, 0.625], ["C", "2i", 0.1217, 0.0375, 0.8664], ["C", "2i", 0.1915, 0.6157, 0.5506], ["C", "2i", 0.2008, 0.6535, 0.3657], ["C", "2i", 0.2284, 0.0239, 0.6728], ["C", "2i", 0.2754, 0.1657, 0.9144], ["C", "2i", 0.2783, 0.6314, 0.7567], ["C", "2i", 0.3978, 0.2167, 0.8403], ["H", "2i", 0.004, 0.116, 0.287], ["H", "2i", 0.06, 0.51, 0.818], ["H", "2i", 0.114, 0.11, 0.098], ["H", "2i", 0.237, 0.979, 0.589], ["H", "2i", 0.29, 0.218, 0.002], ["H", "2i", 0.328, 0.692, 0.58], ["H", "2i", 0.489, 0.187, 0.669], ["H", "2i", 0.499, 0.702, 0.138], ["O", "2i", 0.1552, 0.6124, 0.2528], ["O", "2i", 0.1971, 0.5944, 0.8402], ["O", "2i", 0.3531, 0.7631, 0.4284], ["O", "2i", 0.4747, 0.7264, 0.7804], ["N", "2i", 0.3771, 0.1457, 0.7207]]}}, "values": {"formation_energy_eV_per_atom": -0.345, "energy_above_hull_meV_per_atom": 208, "cohesive_energy_eV_per_atom": 5.33, "band_gap_eV": 2.4, "gap_is_direct": false, "least_direct_gap_eV": 2.45, "density_g_per_cm3": 1.62, "volume_Å3_per_atom": 9.3, "magnetic_order": "none", "covalent_groups_of_non_metals_per_formula_unit": {"C12H12N2": 1, "C10H4O8": 1}, "dimensions_of_bonding": 0, "is_polar": false, "nearest_neighbours_Å": {"H–O": 1.06, "H–N": 1.07, "C–H": 1.08, "C–O": 1.23, "C–C": 1.35}, "neighbours": {"C1, C3, C6 and C9": "1 H at 1.08 Å and 2 C at 1.35 to 1.45 Å (C–C–C 120 to 125°)", "C2, C4 and C5": "3 C at 1.39 to 1.52 Å", "C7 and C10": "2 O at 1.23 to 1.30 Å (121 to 122° apart) and 1 C at 1.51 to 1.52 Å", "C8 and C11": "1 H at 1.08 Å, 1 N at 1.34 Å and 1 C at 1.37 Å (N–C–C 120°)", "H1, H3, H4, H5, H6 and H8": "1 C at 1.08 Å", "H2": "2 O at 1.06 and 1.36 Å (175° apart)", "H7": "1 N at 1.07 Å, facing 1 O at 1.60 Å (N–H···O 175°)", "O1": "1 C at 1.27 Å and 1 H at 1.36 Å", "O2": "1 H at 1.06 Å and 1 C at 1.30 Å", "O3 and O4": "1 C at 1.23 to 1.26 Å", "N": "1 H at 1.07 Å and 2 C at 1.34 Å (C–N–C 122°)"}, "lowest_mixture_of_other_formulas": [{"formula": "C", "share_of_atoms": 0.427}, {"formula": "(NH4)4(CO3)(HCO3)2·H2O", "space_group": "Fmm2", "share_of_atoms": 0.385, "formation_energy_eV_per_atom": -0.915, "structure_is_from": "the Materials Project"}, {"formula": "H2O", "space_group": "R-3", "share_of_atoms": 0.188, "formation_energy_eV_per_atom": -1.067, "structure_is_from": "the Materials Project"}], "energy_above_that_mixture_meV_per_atom": 208}, "measured": ["Measured at an unlisted temperature: a = 3.850 Å, b = 11.162 Å, c = 12.126 Å, α = 113.46°, β = 95.26° and γ = 92.35° (Arora and Pedireddi, The Journal of organic chemistry, 2003; COD 4029820). The relaxed volume is 5.9% smaller. In the measured cell, the relaxed fractional coordinates put every atom but H within 0.13 Å of its measured place, and every H within 0.23 Å. A measured place of H is often rough, above all where it was found with X-rays, which hardly see H and put it too near the atom that it is bonded to.", "Measured: volume 9.88 Å³/atom (293 K, diffraction)."], "notes_on_the_results": {"notes": ["DFT reaches this structure both by itself and after a learned potential has taken the relaxation's first steps. No distortion of lower symmetry was looked for, except any that an order of spins or orbitals brings, so the crystal may be unstable against one.", "Its volume ends 6% smaller than in the measured structure from which it began. The calculation leaves out thermal and zero-point expansion.", "The strongest bonds, judged by their lengths, form separate C₁₂H₁₂N₂ and C₁₀H₄O₈ groups, and the shortest contact between those is H–O at 1.60 Å. Between atoms other than H it is O–N at 2.67 Å.", "No moments survive from a start with parallel spins.", "The band gap is indirect, from a point near k = (0.21, 0.48, −0.38) to the zone-boundary point k = (0.5, −0.5, 0). The least direct gap lies at a point near k = (0.47, 0.35, −0.07). Here k is in the reciprocal axes of the conventional cell."]}, "run_times": {"relaxation_and_ground_state": ["The learned potential PET-MAD, first guess at the structure, which DFT may not use (48 atoms): 29 s on 4 vCPUs (Intel Xeon).", "r²SCAN+rVV10 single point, 2 runs (48 atoms, spin-polarised): 11 s (20 k-points) and 11 s (24 k-points) on 16 vCPUs (AMD EPYC).", "r²SCAN+rVV10 relaxation, 5 runs (48 atoms): from 9 s (24 k-points, 2 steps) to 34 s (20 k-points, 15 steps) on 16 vCPUs (AMD EPYC), summing to 90 s.", "r²SCAN+rVV10 single point with band energies, 2 runs (48 atoms, 24 k-points): 12 s (bands at 45 k-points) and 21 s (bands at 106 k-points) on 16 vCPUs (AMD EPYC).", "Together these used 41 vCPU-minutes."]}}